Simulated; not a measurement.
{"formula": "Ba2MgAg3Ga4", "space_group": "P-4m2", "property": "optical response and colour of a metal", "method": {"name": "r²SCAN", "program": "dft", "known_error": "In our tests on 21 metals, its reflectance near 633 nm missed the measured one by 4 percentage points in the median, but by 19 to 28 in copper, TiN and AuAl₂, and in an earlier test by 38 in VN."}, "notes": ["The spectrum is that of independent particles, without local fields or spin–orbit coupling. The free electrons' damping isn't calculated, but taken as 0.1 eV. The transitions between bands are smeared by 0.1 eV, and their lifetimes, which would smooth peaks and dips, are left out.", "A reflectance is a flat surface's at normal incidence, and the colour is that of its mirror reflection in daylight. They and ε are means over polarisations. The film is free-standing and has that mean ε, and the sunlight is AM1.5G. The sphere is far smaller than the wavelength, and a value for a range is a mean over photon energy.", "r²SCAN puts the filled d bands of Ag too high, so any transitions from them begin too low, in a true metal by some tenths of an eV.", "The lowest plasmon is taken as the first energy at which ε₁ rises through zero with an ε₂ under 2, or under 5 if that zero is sharp. The strongest peak of energy loss can lie far higher. Over 8 eV ε₁ often grazes zero, so the plasmon can be many eV wide, and another zero could have counted. Its energy hasn't been tested against measurement."], "structure": {"cell": {"a": 4.66, "c": 11.047}, "sites": [["Ba", "2g", 0, 0.5, 0.2566], ["Mg", "1a", 0, 0, 0], ["Ag", "1b", 0.5, 0.5, 0], ["Ag", "2g", 0, 0.5, 0.6235], ["Ga", "1c", 0.5, 0.5, 0.5], ["Ga", "1d", 0, 0, 0.5], ["Ga", "2g", 0, 0.5, 0.8676]], "relaxed_in": "r²SCAN", "starting_structure": "a calculated one from the Alexandria database"}, "values": {"unscreened_plasma_energy_of_free_electrons_eV": 4.25, "least_unscreened_plasma_energy_over_polarisations_eV": 3.12, "polarisation_of_plasmon_and_onset": "across c", "lowest_plasmon_eV": 10.77, "interband_onset_eV": null, "reflectance_percent": {"450 nm": 46, "550 nm": 64, "633 nm": 68, "650 nm": 69}, "permittivity_at_633_nm": {"ε1": -11, "ε2": 12}, "interband_ε2": {"0.5 eV": 71, "0.75 eV": 37, "1 eV": 33, "1.25 eV": 27, "1.5 eV": 22, "2 eV": 12, "3 eV": 7.1, "5 eV": 4.9}, "plasmonic_quality_−ε1/ε2_at_633_nm": 0.88, "colour_CIELAB": {"L*": 84, "a*": -4, "b*": 13, "C*": 14}, "sunlight_absorbed_by_an_opaque_piece_percent": 33, "daylight_through_a_10_nm_film_percent": 36, "width_of_hyperbolic_range_eV": 0.0, "absorption_of_a_small_sphere_in_water_um2_per_um3": {"400 to 700 nm": 29, "700 to 1350 nm": 4.9}, "mean_interband_ε2_from_800_to_2500_nm": 35}, "ground_state": {"method": "r²SCAN", "program": "dft", "energy_above_hull_meV_per_atom": 101, "magnetic_order": "none"}, "notes_on_the_results": {"notes": ["The free electrons' plasma energy is 4.25 eV (4.7 across c and 3.1 along c). The plasmon is given for light polarised across c, where the crystal conducts best. With the transitions between bands, the lowest plasmon lies at 10.77 eV, where that polarisation's ε₁ rises through zero and ε₂, with the free electrons' part, is 0.85.", "For light polarised across c, the ε₂ of the transitions between bands is already over 1 at 0.3 eV, the lowest energy that is looked at, so no onset is given. A clear window, in which it stays under 1 just above the plasmon, is looked for only where the plasmon lies under 5 eV.", "At 633 nm, depending on the polarisation, it reflects 67% across c and 70% along c, a contrast of 2 points by the unrounded values.", "Between 0.5 and 5 eV, a small sphere of it in water absorbs with its most prominent peak at 2.67 eV, where its cross-section for each volume is 50 μm² per μm³ and ε is −2.7 + 3.7i for the polarisation that absorbs most. By 5 eV that cross-section has risen further, to 87. The sphere's plasmon needs ε₁ near −3.5 and a small ε₂.", "From 2.87 eV to 3.63 eV, ε₁ is negative for one polarisation and positive for another. But to count as hyperbolic it has to be larger in size than ε₂ in both, and no such range is 0.05 eV wide. Within that stretch it comes nearest at 3.44 eV, where ε is −2.9 + 6.3i across c and 2.2 + 7.9i along c."]}, "run_times": {"this_property": ["r²SCAN single point with independent-particle optics (10 atoms, 256 k-points, 128-point k-mesh for the optics, 150 bands, k·p interpolation between the k-points): 2.2 min on 4 vCPUs (AMD EPYC)."]}}